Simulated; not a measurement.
{"formula": "Mg2In3Sn", "space_group": "Fmmm", "property": "plasma frequency and Fermi velocity", "method": {"name": "r²SCAN", "program": "The DFT code and BoltzTraP2 26.3.1", "known_error": "In our tests on 28 metals, its plasma frequencies missed the measured ones by 13% in the median and were mostly too high, most of all in the magnets Fe and FeSn, at 1.7 and 2.6 times the measured."}, "notes": ["BoltzTraP2 interpolated the bands from 2323 irreducible k-points. The sums over the Fermi surface are at 300 K, without spin–orbit coupling. The plasma frequency is Drude's, unscreened. All electrons are taken to have one mean free path λ, which isn't calculated. Correlations that make electrons heavier are left out."], "values": {"plasma_frequency_eV": 6.48, "rms_fermi_velocity_1e5_m_per_s": 10.5, "resistivity_times_mean_free_path_1e-16_ohm_m2": 13.2, "lowest_plasma_frequency_eV": 5.47, "highest_plasma_frequency_eV": 7.53, "resistivity_times_mean_free_path_along_best_axis_1e-16_ohm_m2": 10.3, "resistivity_times_mean_free_path_along_worst_axis_1e-16_ohm_m2": 17.1}, "structure": {"cell": {"a": 6.417, "b": 6.793, "c": 26.817}, "sites": [["Mg", "8f", 0.25, 0.25, 0.25], ["Mg", "8g", 0.2496, 0, 0], ["In", "8i", 0, 0, 0.1707], ["In", "16m", 0, 0.2455, 0.4231], ["Sn", "8i", 0, 0, 0.3249]], "relaxed_in": "r²SCAN", "starting_structure": "a calculated one from the Alexandria database"}, "ground_state": {"method": "r²SCAN", "program": "dft", "energy_above_hull_meV_per_atom": 54, "magnetic_order": "none"}, "notes_on_the_results": {"notes": ["The plasma frequency is 7.53 eV along a, 6.27 along b and 5.47 along c, with a root mean square of 6.48. On their own k-mesh, these sums have 0.36 states per eV and atom at the Fermi level.", "The resistivity times λ is 10.3 × 10⁻¹⁶ Ω m² along a, 13.9 along b and 17.1 along c, with a harmonic mean of 13.2."]}, "run_times": {"this_property": ["r²SCAN single point with band energies, 10 runs (12 atoms, 144 k-points): from 10 s (bands at 60 k-points) to 64 s (bands at 1,161 k-points) on 16 vCPUs (AMD EPYC), summing to 5.5 min.", "BoltzTraP2, band interpolation and Boltzmann transport, 5 runs (12 atoms, 8 bands): from 9 s (60 irreducible k-points) to 40 s (2,323 irreducible k-points) on 4 vCPUs (Intel Xeon), summing to 97 s.", "Together these used 94 vCPU-minutes."]}}